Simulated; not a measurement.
{"formula": "LaSe2F", "space_group": "P-1", "property": "refractive index and optical absorption", "method": {"name": "r²SCAN by independent particles, moved to HSE06's gap, without excitons, local fields, phonons or spin–orbit coupling", "program": "dft", "known_error": "In our tests on 54 crystals with direct gaps over 1.2 eV, it missed the refractive index measured below the gap by 3% on average, while Abbe numbers were about a quarter too high, and absorption near the edge was often only half the measured."}, "notes": ["Local fields, which are strong in a molecule or a molecular ion, would lower the index most along its bonds, and can halve the birefringence. r²SCAN misplaces the f levels of La, so the transitions from or to them are unreliable.", "The onsets share the error of HSE06's gap. In our tests on 150 semiconductors to which it gave 1 to 4 eV, HSE06 missed the measured gap by 0.3 eV on average, and was up to about 1 eV too narrow in ionic ones.", "Coordinates of k are in the reciprocal axes of the conventional cell.", "The remaining notes are on the crystal's structure and ground state.", "The gap in r²SCAN is typically 20 to 30% too narrow, by our tests."], "caution": "Some of these results are doubtful; see the notes after them.", "structure": {"cell": {"a": 4.219, "b": 5.843, "c": 8.449, "alpha": 94.98, "beta": 97.52, "gamma": 110.47}, "sites": [["La", "2i", 0.2049, 0.0214, 0.2928], ["Se", "2i", 0.0732, 0.5409, 0.6457], ["Se", "2i", 0.4815, 0.1938, 0.9745], ["F", "2i", 0.315, 0.085, 0.5815]], "relaxed_in": "r²SCAN", "starting_structure": "a calculated one from the Alexandria database"}, "values": {"refractive_index_at_long_wavelengths": 2.43, "electronic_permittivity": 5.92, "refractive_index_at_589_nm": 2.68, "refractive_index_at_589_nm_by_polarisation": {"at 18° from a": 2.4, "at 24° from b": 2.69, "at 35° from c": 2.92}, "birefringence_at_long_wavelengths": 0.36, "birefringence_at_589_nm": 0.521, "abbe_number": null, "onset_of_direct_absorption_at_1_per_μm_eV": 2.17, "onset_above_band_gap_eV": 0.38, "onset_of_direct_absorption_at_10_per_μm_eV": 3.23, "direct_absorption_at_589_nm_per_μm": 0.41, "efficiency_of_an_ideal_solar_cell_0.5_μm_thick_by_direct_absorption_percent": 15.9}, "ground_state": {"method": "r²SCAN", "program": "dft", "energy_above_hull_meV_per_atom": 67, "magnetic_order": "none"}, "notes_on_the_results": {"notes": ["Every transition is moved up by 0.64 eV, which makes the least direct gap 1.86 eV, as in HSE06. The band gap in HSE06 is 1.79 eV, and without phonons nothing is absorbed between the two.", "The transition across r²SCAN's least direct gap, at the zone-boundary point k = (0, 0.5, −0.5), is weak: its Kane energy 2|p|²/m is 0.04 eV, as a mean over polarisations. The first transition at that point whose mean Kane energy is 1 eV or more lies 1.72 eV higher.", "Direct absorption that is under 1 per μm, but can still matter in a thick piece, begins at the least direct gap of 1.86 eV.", "Some polarisation reaches 1 per μm at 2.13 eV, and at 2.48 eV all of them do, a spread of 0.35 eV. The first polarisation lies at 39° from a and the last at 31° from a, 55° apart.", "Up to 9 eV, the mean ε₂, smoothed by 0.1 eV, has peaks of 5.1 at 3.5 eV, 5.3 at 4.1 eV and 9.4 at 5.2 eV.", "Light of 589 nm lies above the direct gap, so the index there is the real part of a complex one, which we haven't tested and which can change fast with the wavelength. The mean index rises by 0.1721 from 656 to 486 nm, for an Abbe number of 9.8, which doesn't count, since the crystal absorbs at or near those wavelengths.", "Sunlight (AM1.5G) offers 19.8 mA/cm² above the band gap of 1.79 eV, of which a film 500 nm thick on a mirror, with no reflection at its front, absorbs 11.7 by direct transitions. With only the radiative loss of a perfect absorber with that gap, a film's efficiency would be 15.9%."]}, "run_times": {"this_property": ["HSE06 single point with band energies (8 atoms, 105 k-points, bands at 8 k-points): 29 s on 16 vCPUs (AMD EPYC).", "r²SCAN single point with independent-particle optics (8 atoms, 96 k-points, 48-point k-mesh for the optics, 110 bands, k·p interpolation between the k-points): 67 s on 4 vCPUs (AMD EPYC).", "r²SCAN single point with independent-particle optics (8 atoms, 96 k-points, 1 k-point for the optics, 37 empty bands): 18 s on 4 vCPUs (AMD EPYC).", "Together these used 13 vCPU-minutes."]}}